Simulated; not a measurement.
{"formula": "Pb4CrSb3O13", "space_group": "R3m", "property": "refractive index and optical absorption", "method": {"name": "r²SCAN+U by independent particles, moved to HSE06's gap, without excitons, local fields, phonons or spin–orbit coupling", "program": "dft", "known_error": "We have no test on magnets, and in our tests on 54 other crystals with direct gaps over 1.2 eV, it missed the refractive index measured below the gap by 3% on average."}, "notes": ["In a magnet one shift for all transitions is crude, and those within an ion's own shell, which colour many such crystals, are missing. If p, d or f levels of Pb and Sb form a band edge, spin–orbit coupling mixes them, which can brighten a weak or forbidden transition, though not one that parity forbids, and can shrink the spread between polarisations.", "Spin–orbit coupling, which is left out, narrows the band gap by an estimated 0.11 eV, and may move the onsets by as much.", "The onsets share the error of HSE06's gap. In our tests on 44 magnetic insulators of 3d metals, HSE06 missed the measured gap, mostly an edge of absorption, by 0.7 eV on average, and was usually too wide.", "The remaining notes are on the crystal's structure and ground state.", "In our tests on oxides, the gap in r²SCAN with a U missed measured ones by 0.5 eV on average, and was about as often too wide as too narrow.", "With spin–orbit coupling a gap in r²SCAN+U is usually too narrow, so it needn't be nearer the real one than the gap without.", "r²SCAN+U can choose the wrong magnetic order, or give one to a crystal that really has none."], "caution": "Some of these results are doubtful; see the notes after them.", "structure": {"cell": {"a": 7.445, "c": 18.005}, "sites": [["Pb", "3a", 0, 0, 0], ["Pb", "9b", 0.1643, 0.8357, 0.8364], ["Cr", "3a", 0, 0, 0.5015], ["Sb", "9b", 0.1662, 0.8338, 0.3357], ["O", "3a", 0, 0, 0.1261], ["O", "9b", 0.1305, 0.8695, 0.441], ["O", "9b", 0.1318, 0.8682, 0.6924], ["O", "9b", 0.2001, 0.7999, 0.2295], ["O", "9b", 0.2029, 0.7971, 0.9799]], "relaxed_in": "r²SCAN+U (U = 1 eV on Cr)", "starting_structure": "a calculated one from the Materials Project"}, "values": {"refractive_index_at_long_wavelengths": 2.23, "electronic_permittivity": 4.97, "refractive_index_at_589_nm": 2.32, "refractive_index_at_589_nm_by_polarisation": {"across c": 2.32, "along c": 2.33}, "birefringence_at_long_wavelengths": 0.02, "birefringence_at_589_nm": 0.017, "abbe_number": null, "onset_of_direct_absorption_at_1_per_μm_eV": 3.34, "onset_above_band_gap_eV": 1.44, "onset_of_direct_absorption_at_10_per_μm_eV": 3.81, "direct_absorption_at_589_nm_per_μm": 0.079, "efficiency_of_an_ideal_solar_cell_0.5_μm_thick_by_direct_absorption_percent": 4.8}, "ground_state": {"method": "r²SCAN+U", "program": "dft", "energy_above_hull_meV_per_atom": 0, "magnetic_order": "antiferromagnetic"}, "notes_on_the_results": {"notes": ["Every transition is moved up by 0.87 eV, which makes the least direct gap 1.94 eV, as in HSE06. The band gap in HSE06 is 1.90 eV, and without phonons nothing is absorbed between the two.", "The transition across r²SCAN+U's least direct gap is weak: its Kane energy 2|p|²/m is 0.02 eV, as a mean over polarisations (0.02 across c and 0.00 along c). The first transition at that point whose mean Kane energy is 1 eV or more lies 1.59 eV higher.", "Direct absorption that is under 1 per μm, but can still matter in a thick piece, begins at the least direct gap of 1.94 eV.", "Some polarisation reaches 1 per μm at 3.19 eV, and at 3.53 eV all of them do, a spread of 0.34 eV. By axis, it is first reached at 3.24 eV across c and 3.53 eV along c.", "Up to 9 eV, the mean ε₂, smoothed by 0.1 eV, has a peak of 6.5 at 6.3 eV.", "Light of 589 nm lies above the direct gap, so the index there is the real part of a complex one, which we haven't tested and which can change fast with the wavelength. The mean index rises by 0.0687 from 656 to 486 nm, for an Abbe number of 19.2, which doesn't count, since the crystal absorbs at or near those wavelengths.", "Sunlight (AM1.5G) offers 17.0 mA/cm² above the band gap of 1.90 eV, of which a film 500 nm thick on a mirror, with no reflection at its front, absorbs 3.4. With only the radiative loss of a perfect absorber with that gap, a film's efficiency would be 4.8%.", "The order of its spins splits polarisations that the given structure makes alike, so the spread of the onsets is unsure, and the birefringence may owe something to that order.", "The remaining notes are on the crystal's structure and ground state.", "The spins lie 7.4 Å or more apart and hardly couple, so they would be paramagnetic at all but the lowest temperatures.", "The ground state's band edges weren't searched for again with spin–orbit coupling, so its gap with that may be too wide."]}, "run_times": {"this_property": ["HSE06 single point with band energies (42 atoms, 18 k-points, bands at 7 k-points, spin-polarised): 4.2 min on 32 vCPUs (Intel Xeon).", "r²SCAN+U single point with independent-particle optics (42 atoms, 64 k-points, 327 bands, k·p interpolation between the k-points, spin-polarised): 7.7 min on 16 vCPUs (Intel Xeon).", "r²SCAN+U single point with independent-particle optics (42 atoms, 64 k-points, 1 k-point for the optics, 64 empty bands, spin-polarised): 2.4 min on 16 vCPUs (Intel Xeon).", "Together these used 4.9 vCPU-hours."]}}